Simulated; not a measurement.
{"series": "Crystals in I4/mmm with 2 H and 1 X in the primitive cell: Hall coefficients", "what_changes": "the element X, and at times its site or the structure's type", "about": "These values are gathered from the members' own records, and the series may have further members that aren't given here. A pair of members is compared in the methods that have both. The methods disagree on it if two put it in opposite orders, each by more than any stated margin, and it's otherwise too close to tell if one is within that margin. Signs are counted likewise. A percentage is null where the mean size is within the margin. Agreement between methods doesn't show that they're right.", "quantities": [{"quantity": "the mean weak-field Hall coefficient at 295 K, for equal mean free paths, in 1e-10 m³/C", "methods_and_checks": ["Plane-wave PAW DFT, on perfect crystals at zero pressure, some of which may really be disordered, or stable only at another pressure or temperature. The main method is r²SCAN. Every method takes the main one's 0 K lattice. The transport is semiclassical, and the scattering isn't calculated: all states are assumed to have equal paths. The mean is a third of the Hall tensor's trace, and is negative for electrons. Our Hall coefficients missed their lab check, which was fixed beforehand for equal paths. In 15 nonmagnetic compounds at room temperature, two of them silicides and none an aluminide, the main method's differed from the measured ones by a median 59%, with one sign wrong, and 5 of 14 elements' signs were wrong too. For equal times the compounds' differed by 57%, with no sign wrong. With the phonons' own scattering they differed by 39%, with no sign wrong, in the 14 that gave a value. Most of the measurements are of films or were read off figures, and three doubtful ones were left out. Other studies of three of our worst misses, which we looked for only afterwards, differ from those used by up to tenfold and lie nearer to ours, so these figures may overstate our errors up to twofold."], "members": [{"member": "TiH2 (I4/mmm)", "note": "In HSE06 the program warned of a possible lower state, with a gap or unpaired spins, though true metals can get that warning too. None was searched for. In r²SCAN its bands' parts of the mean Hall coefficient for equal paths nearly cancel, so unequal scattering could change even its sign.", "r²SCAN": -2.73, "PBEsol": -2.34, "LAK": -2.81, "HSE06": -3.21}, {"member": "ZrH2 (I4/mmm)", "note": "In r²SCAN its bands' parts of the mean Hall coefficient for equal paths nearly cancel, so unequal scattering could change even its sign.", "r²SCAN": -3.85, "PBEsol": -3.81, "LAK": -3.93, "HSE06": -4.12, "r²SCAN with spin–orbit coupling": -3.95}, {"member": "HfH2 (I4/mmm)", "note": "In r²SCAN its bands' parts of the mean Hall coefficient for equal paths nearly cancel, so unequal scattering could change even its sign.", "r²SCAN": -3.91, "PBEsol": -3.87, "LAK": -3.98, "HSE06": -4.11, "r²SCAN with spin–orbit coupling": -4.77}], "agreement": {"margin": 0.05, "all methods": {"on_each_member's_sign": {"agree": 3, "disagree": 0}, "on_each_pair's_order": {"agree": 2, "disagree": 0, "too_close_to_tell": 1}}, "PBEsol against r²SCAN": {"on_each_member's_sign": {"agree": 3, "disagree": 0}, "on_each_pair's_order": {"agree": 3, "disagree": 0}, "mean_difference": 0.157, "mean_absolute_difference_as_percent_of_the_mean_size": 4.5, "mean_absolute_difference_in_changes_between_members_as_percent_of_their_mean_size": 29.7}, "LAK against r²SCAN": {"on_each_member's_sign": {"agree": 3, "disagree": 0}, "on_each_pair's_order": {"agree": 2, "disagree": 0, "too_close_to_tell": 1}, "mean_difference": -0.0767, "mean_absolute_difference_as_percent_of_the_mean_size": 2.2, "mean_absolute_difference_in_changes_between_members_as_percent_of_their_mean_size": 0.8}, "HSE06 against r²SCAN": {"on_each_member's_sign": {"agree": 3, "disagree": 0}, "on_each_pair's_order": {"agree": 2, "disagree": 0, "too_close_to_tell": 1}, "mean_difference": -0.317, "mean_absolute_difference_as_percent_of_the_mean_size": 9.1, "mean_absolute_difference_in_changes_between_members_as_percent_of_their_mean_size": 23.7}, "r²SCAN with spin–orbit coupling against r²SCAN": {"on_each_member's_sign": {"agree": 2, "disagree": 0}, "on_each_pair's_order": {"agree": 1, "disagree": 0}, "mean_difference": -0.48, "mean_absolute_difference_as_percent_of_the_mean_size": 12.4, "mean_absolute_difference_in_changes_between_members_as_percent_of_their_mean_size": 1266.7}}}, {"quantity": "the mean weak-field Hall coefficient at 295 K, for equal relaxation times, in 1e-10 m³/C", "methods_and_checks": ["Plane-wave PAW DFT, on perfect crystals at zero pressure, some of which may really be disordered, or stable only at another pressure or temperature. The main method is r²SCAN. Every method takes the main one's 0 K lattice. The transport is semiclassical, and the scattering isn't calculated: all states are assumed to have equal times. The mean is a third of the Hall tensor's trace, and is negative for electrons. Our Hall coefficients missed their lab check, which was fixed beforehand for equal paths. In 15 nonmagnetic compounds at room temperature, two of them silicides and none an aluminide, the main method's differed from the measured ones by a median 59%, with one sign wrong, and 5 of 14 elements' signs were wrong too. For equal times the compounds' differed by 57%, with no sign wrong. With the phonons' own scattering they differed by 39%, with no sign wrong, in the 14 that gave a value. Most of the measurements are of films or were read off figures, and three doubtful ones were left out. Other studies of three of our worst misses, which we looked for only afterwards, differ from those used by up to tenfold and lie nearer to ours, so these figures may overstate our errors up to twofold."], "members": [{"member": "TiH2 (I4/mmm)", "note": "In HSE06 the program warned of a possible lower state, with a gap or unpaired spins, though true metals can get that warning too. None was searched for. In r²SCAN its bands' parts of the mean Hall coefficient for equal paths nearly cancel, so unequal scattering could change even its sign.", "r²SCAN": -4.12, "PBEsol": -3.12, "LAK": -4.57, "HSE06": -5.77}, {"member": "ZrH2 (I4/mmm)", "note": "In r²SCAN its bands' parts of the mean Hall coefficient for equal paths nearly cancel, so unequal scattering could change even its sign.", "r²SCAN": -7.03, "PBEsol": -6.67, "LAK": -7.28, "HSE06": -7.53, "r²SCAN with spin–orbit coupling": -7.33}, {"member": "HfH2 (I4/mmm)", "note": "In r²SCAN its bands' parts of the mean Hall coefficient for equal paths nearly cancel, so unequal scattering could change even its sign.", "r²SCAN": -7.3, "PBEsol": -7.04, "LAK": -7.55, "HSE06": -7.61, "r²SCAN with spin–orbit coupling": -10.6}], "agreement": {"margin": 0.05, "all methods": {"on_each_member's_sign": {"agree": 3, "disagree": 0}, "on_each_pair's_order": {"agree": 3, "disagree": 0}}, "PBEsol against r²SCAN": {"on_each_member's_sign": {"agree": 3, "disagree": 0}, "on_each_pair's_order": {"agree": 3, "disagree": 0}, "mean_difference": 0.54, "mean_absolute_difference_as_percent_of_the_mean_size": 8.8, "mean_absolute_difference_in_changes_between_members_as_percent_of_their_mean_size": 23.3}, "LAK against r²SCAN": {"on_each_member's_sign": {"agree": 3, "disagree": 0}, "on_each_pair's_order": {"agree": 3, "disagree": 0}, "mean_difference": -0.317, "mean_absolute_difference_as_percent_of_the_mean_size": 5.1, "mean_absolute_difference_in_changes_between_members_as_percent_of_their_mean_size": 6.3}, "HSE06 against r²SCAN": {"on_each_member's_sign": {"agree": 3, "disagree": 0}, "on_each_pair's_order": {"agree": 3, "disagree": 0}, "mean_difference": -0.82, "mean_absolute_difference_as_percent_of_the_mean_size": 13.3, "mean_absolute_difference_in_changes_between_members_as_percent_of_their_mean_size": 42.1}, "r²SCAN with spin–orbit coupling against r²SCAN": {"on_each_member's_sign": {"agree": 2, "disagree": 0}, "on_each_pair's_order": {"agree": 1, "disagree": 0}, "mean_difference": -1.8, "mean_absolute_difference_as_percent_of_the_mean_size": 25.1, "mean_absolute_difference_in_changes_between_members_as_percent_of_their_mean_size": 1111.1}}}, {"quantity": "the mean weak-field Hall coefficient at 295 K, for the phonons' own scattering, in 1e-10 m³/C", "methods_and_checks": ["Plane-wave PAW DFT, on perfect crystals at zero pressure, some of which may really be disordered, or stable only at another pressure or temperature. The main method is r²SCAN. The linearised Boltzmann equation was solved at 295 K, at each functional's own 0 K lattice and without spin–orbit coupling, with harmonic phonons and their couplings from density-functional perturbation theory. It leaves out thermal expansion, anharmonicity, defects and all other scattering. The mean is a third of the Hall tensor's trace, and is negative for electrons. Our Hall coefficients missed their lab check, which was fixed beforehand for equal paths. In 15 nonmagnetic compounds at room temperature, two of them silicides and none an aluminide, the main method's differed from the measured ones by a median 59%, with one sign wrong, and 5 of 14 elements' signs were wrong too. For equal times the compounds' differed by 57%, with no sign wrong. With the phonons' own scattering they differed by 39%, with no sign wrong, in the 14 that gave a value. Most of the measurements are of films or were read off figures, and three doubtful ones were left out. Other studies of three of our worst misses, which we looked for only afterwards, differ from those used by up to tenfold and lie nearer to ours, so these figures may overstate our errors up to twofold."], "members": [{"member": "TiH2 (I4/mmm)", "note": "In HSE06 the program warned of a possible lower state, with a gap or unpaired spins, though true metals can get that warning too. None was searched for.", "r²SCAN": -5.22, "PBEsol": -4.91, "RPBE": -3.82}, {"member": "ZrH2 (I4/mmm)", "r²SCAN": -8.04, "PBEsol": -7.9, "RPBE": -8.03}, {"member": "HfH2 (I4/mmm)", "r²SCAN": -7.74, "PBEsol": -7.68, "RPBE": -7.97}], "agreement": {"margin": 0.05, "all methods": {"on_each_member's_sign": {"agree": 3, "disagree": 0}, "on_each_pair's_order": {"agree": 3, "disagree": 0}}, "PBEsol against r²SCAN": {"on_each_member's_sign": {"agree": 3, "disagree": 0}, "on_each_pair's_order": {"agree": 3, "disagree": 0}, "mean_difference": 0.17, "mean_absolute_difference_as_percent_of_the_mean_size": 2.4, "mean_absolute_difference_in_changes_between_members_as_percent_of_their_mean_size": 8.9}, "RPBE against r²SCAN": {"on_each_member's_sign": {"agree": 3, "disagree": 0}, "on_each_pair's_order": {"agree": 3, "disagree": 0}, "mean_difference": 0.393, "mean_absolute_difference_as_percent_of_the_mean_size": 7.8, "mean_absolute_difference_in_changes_between_members_as_percent_of_their_mean_size": 57.8}}}, {"quantity": "the transverse magnetoresistance at 295 K, in 10 T and for a path of 10 nm, in %", "methods_and_checks": ["Plane-wave PAW DFT, on perfect crystals at zero pressure, some of which may really be disordered, or stable only at another pressure or temperature. The main method is r²SCAN. Every method takes the main one's 0 K lattice. The transport is semiclassical, and the scattering isn't calculated: all states are assumed to have equal paths. It's a mean over three axes at right angles, and has no lab check."], "members": [{"member": "TiH2 (I4/mmm)", "note": "In HSE06 the program warned of a possible lower state, with a gap or unpaired spins, though true metals can get that warning too. None was searched for.", "r²SCAN": 1.3, "PBEsol": 1.3, "LAK": 1.3, "HSE06": 1.3}, {"member": "ZrH2 (I4/mmm)", "r²SCAN": 1.6, "PBEsol": 1.6, "LAK": 1.6, "HSE06": 1.6, "r²SCAN with spin–orbit coupling": 1.5}, {"member": "HfH2 (I4/mmm)", "r²SCAN": 1.5, "PBEsol": 1.5, "LAK": 1.5, "HSE06": 1.5, "r²SCAN with spin–orbit coupling": 1.4}], "agreement": {"margin": 0.01, "all methods": {"on_each_member's_sign": {"agree": 3, "disagree": 0}, "on_each_pair's_order": {"agree": 3, "disagree": 0}}, "PBEsol against r²SCAN": {"on_each_member's_sign": {"agree": 3, "disagree": 0}, "on_each_pair's_order": {"agree": 3, "disagree": 0}, "mean_difference": 0.0, "mean_absolute_difference_as_percent_of_the_mean_size": 0.0, "mean_absolute_difference_in_changes_between_members_as_percent_of_their_mean_size": 0.0}, "LAK against r²SCAN": {"on_each_member's_sign": {"agree": 3, "disagree": 0}, "on_each_pair's_order": {"agree": 3, "disagree": 0}, "mean_difference": 0.0, "mean_absolute_difference_as_percent_of_the_mean_size": 0.0, "mean_absolute_difference_in_changes_between_members_as_percent_of_their_mean_size": 0.0}, "HSE06 against r²SCAN": {"on_each_member's_sign": {"agree": 3, "disagree": 0}, "on_each_pair's_order": {"agree": 3, "disagree": 0}, "mean_difference": 0.0, "mean_absolute_difference_as_percent_of_the_mean_size": 0.0, "mean_absolute_difference_in_changes_between_members_as_percent_of_their_mean_size": 0.0}, "r²SCAN with spin–orbit coupling against r²SCAN": {"on_each_member's_sign": {"agree": 2, "disagree": 0}, "on_each_pair's_order": {"agree": 1, "disagree": 0}, "mean_difference": -0.1, "mean_absolute_difference_as_percent_of_the_mean_size": 6.5, "mean_absolute_difference_in_changes_between_members_as_percent_of_their_mean_size": 0.0}}}]}